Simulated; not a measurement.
{"formula": "AlN", "space_group": "P6_3mc", "property": "point defect", "of": {"defect": "interstitial N"}, "method": {"name": "r²SCAN supercell at one k-point, searched from several starting structures in PBEsol, relaxed in VASP, given its energies by single points in our DFT code, corrected for its size, and set against HSE06's band edges, with VASP's changes of energy in a larger supercell of 156 atoms", "program": "VASP 6.6.1 for the supercells' structures, with our DFT code for their energies, our DFT code for the band edges and the permittivity, and pydefect 0.10.1 for the correction", "known_error": "This sort of defect wasn't checked systematically, but donors' levels deeper than 0.1 eV were 0.4 eV from measured ones on average, and anion vacancies' 0.6 eV; formation energies were 0.5 eV off for Schottky and Frenkel pairs, nearly all in halides, and a like calculation of neutral oxygen vacancies was 0.8 eV off; those tests had no larger supercell. All those tests but the oxygen vacancies' had VASP's energies for the supercells, and not our DFT code's. The cells weren't relaxed again in our DFT code, which would usually change the energies only slightly. A capture's relaxation and emission peak are more sensitive to that."}, "notes": ["Charges from +3 to −3 were calculated, in a supercell of 64 atoms whose images lie 9.6 Å apart. There, at one mean-value k-point, away from Γ, VASP relaxed 24 defect structures with PBEsol, and then, with r²SCAN, the best at each charge that the defect held. A relaxation stops, often at its first step in the second functional, once it is predicted to gain under 4 meV more in the first or 8 meV in the second, and that gain is counted. One that runs out of steps may have up to 50 meV left. The size correction (after Kumagai and Oba) uses a static permittivity of 7.7 to 9.1 by axis.", "N₂ is taken as no richer than at 1000 K and 1 bar, and all else is at 0 K.", "The remaining notes are on the crystal's structure and ground state.", "The gap in r²SCAN is typically 20 to 30% too narrow, by our tests."], "caution": "Some of these results are doubtful; see the notes after them.", "values": {"host_band_gap_eV": 5.6, "stable_charges": [3, 2, 1, 0, -1, -3], "transition_levels": [{"charges": "+3/+2", "above_valence_band_eV": 0.11, "below_conduction_band_eV": 5.49}, {"charges": "+2/+1", "above_valence_band_eV": 0.61, "below_conduction_band_eV": 4.99}, {"charges": "+1/0", "above_valence_band_eV": 2.36, "below_conduction_band_eV": 3.24}, {"charges": "0/-1", "above_valence_band_eV": 2.81, "below_conduction_band_eV": 2.79}, {"charges": "-1/-3", "above_valence_band_eV": 5.09, "below_conduction_band_eV": 0.5}], "formation_energy_with_fermi_level_at_valence_band_top_eV": {"+3": 2.8, "+2": 2.91, "+1": 3.52, "0": 5.88, "-1": 8.69, "-2": 14.77, "-3": 18.88}, "formation_energy_with_fermi_level_in_mid_gap_eV": 5.88, "growth_for_these_energies": {"favours_the_defect": "most", "chemical_potentials_from_elements_at_0_K_eV": {"N": -1.03}, "in_equilibrium_with": ["N₂ gas at 1000 K and 1 bar"]}, "opposite_growth": {"chemical_potentials_from_elements_at_0_K_eV": {"N": -3.26}, "in_equilibrium_with": ["elemental Al"], "adds_to_formation_energy_eV": 2.23}, "unpaired_electrons": {"+3": 0, "+2": 1, "+1": 2, "0": 1, "-1": 0, "-3": 0}, "capture_of_a_carrier": {"charge_before": -1, "captures": "hole", "zero_phonon_line_eV": 2.81, "relaxation_energy_eV": 1.15, "mean_phonon_energy_meV": null, "huang_rhys_factor": null, "classical_barrier_to_nonradiative_capture_eV": null, "emission_peak_if_radiative_eV": 1.66, "emission_width_at_300_K_eV": 0.73}}, "structure": {"cell": {"a": 3.107, "c": 4.979}, "sites": [["Al", "2b", "1/3", "2/3", 0], ["N", "2b", "1/3", "2/3", 0.3816]], "relaxed_in": "r²SCAN", "starting_structure": "a measured one from the Crystallography Open Database"}, "ground_state": {"method": "r²SCAN", "program": "our DFT code", "energy_above_hull_meV_per_atom": 0, "magnetic_order": "none"}, "notes_on_the_results": {"notes": ["Aligned by the mean electrostatic potential, HSE06's valence-band top lies 0.67 eV below r²SCAN's, and its conduction-band bottom 0.02 eV above r²SCAN's, whose gap is 4.91 eV with the supercell's settings. Unless it is said below, a deep level stays put while those edges move, so its depth changes by that edge's shift.", "The formation energies and levels are from single points in our DFT code with r²SCAN, at the same k-point, on the structures that VASP relaxed: the perfect cell's and the defect's at charges of +3, +2, +1, 0, −1, −2 and −3. The elements' energies are our DFT code's too, as the chemical potentials are. The structures, the spins, the orbitals that decide which states count, the changes in the larger supercell and the relaxation that follows a capture are VASP's. So are r²SCAN's own gap and band edges above.", "With r²SCAN, VASP also relaxed the states that are stable or nearly so in a larger supercell, of 156 atoms whose images lie 12.3 Å apart, and corrected them likewise. That changed their energies by −0.28 eV at +3, −0.15 eV at +2, −0.09 eV at +1, −0.02 eV at 0, +0.04 eV at −1, −0.01 eV at −2 and −0.11 eV at −3. The results include those changes, while the structures, the relaxation that follows a capture and any other state's energy are the first cell's. Counting from the valence-band top, the first cell alone gave (+2/+1) at 0.56 eV; (+1/0) at 2.29 eV; (0/−1) at 2.75 eV; (−1/−3) at 5.17 eV.", "The level (−1/−3) takes more than one electron at once (negative U), and there the charge −2 lies 0.98 eV higher.", "At a charge of −3, it has 6 Al at 1.94 to 2.02 Å and 3 N at 2.29 Å. At a charge of −1, it has 1 N at 1.51 Å and 1 Al at 1.75 Å. At a charge of 0, with one unpaired electron and 58% of the atoms' spin on one N, it has 1 N at 1.39 Å, and one N atom has moved 0.8 Å away from it. At a charge of +1, with two unpaired electrons and 81% of the atoms' spin on two N, it has 1 N at 1.29 Å. At a charge of +2, with one unpaired electron and 83% of the atoms' spin on two N, it has 1 N at 1.20 Å.", "From its element at 0 K, whatever else that would form, it costs 1.03 eV less.", "At a charge of −1 the defect can capture a hole from the valence-band top, which frees 2.81 eV. The atoms then move, and give 1.15 eV to phonons, so the emission peaks at 1.66 eV. Of that relaxation, 0.25 eV is the correction for the cell's size, mostly for the ions' polarisation beyond it. The motion and its forces are only those within the cell. By the forces that set off that motion, the phonons' mean energy is 76 meV, and so the Huang–Rhys factor is 15. That makes the band 0.70 eV wide at half its height in the cold, and 0.73 eV at 300 K. The two states' parabolas cross 0.60 eV up, which is the classical barrier to capture without light. Any error in HSE06's gap passes into these energies. The atoms' path between the two charges isn't known, so the phonons' energy, the Huang–Rhys factor and the barrier can't be trusted. In our tests in GaN, this method's emission peaks were 0.15 to 0.9 eV too low.", "That near the valence-band top, and at so high a charge, (+3/+2) may not lie in the gap at all, given the error of the correction for the cell's size.", "The size correction reaches 2.5 eV in the first supercell, so the energy at a charge of +3 and −3 is less sure. The level (+3/+2) lies inside r²SCAN's own valence band, and would leave the gap if it moved with that edge to HSE06's. The level (+2/+1) lies inside r²SCAN's own valence band, and would leave the gap if it moved with that edge to HSE06's. Its structure at a charge of +3 isn't described here, and may differ by bonds that are broken or made. Each charge's spin was chosen in PBEsol, at a k-point that splits degenerate levels, so a higher one may be the true one. Only the nearest neighbours are listed, so longer bonds may be left out. HSE06 often makes so wide a gap too narrow, by a few tenths of an eV or, in the widest, by over 2 eV, so levels may lie further from one edge or both than is given, and one just inside the true gap may be missed. The edges' error also passes into the formation energies of charged states, and of those with a shallow or localised carrier.", "The remaining notes are on the crystal's structure and ground state.", "Only estimates put some other structures of this formula higher, so one may still be lower. They rest partly on a stored DFT result in our DFT code's r²SCAN, and partly on structures that a learned potential relaxed, and DFT didn't."]}, "run_times": {"this_property": ["Our DFT code, r²SCAN single point, 9 runs: from 4 s (4 atoms, 320 k-points) to 25 s (65 atoms, 1 k-point, spin-polarised, charged cell) on 4 vCPUs, summing to 2.2 min.", "Our DFT code, HSE06 single point (4 atoms, 144 k-points): 3 s on 16 vCPUs (AMD EPYC).", "Our DFT code, r²SCAN single point with band energies (4 atoms, 600 k-points, bands at 4 k-points): 4 s on 4 vCPUs (AMD EPYC).", "Our DFT code, r²SCAN DFPT Γ-point phonons, permittivity and Born charges with their ground state (4 atoms, 320 k-points, 320-point k-mesh for the density and further k-points of its own for the field's response): 8 s on 4 vCPUs (Intel Xeon).", "pydefect, finite-size charge corrections, 35 runs: 2 to 3 s each on 4 vCPUs, summing to 74 s.", "Its runs, timed or not, include those on the perfect crystal, and any on an element, but not those behind its hull of competing phases."]}}